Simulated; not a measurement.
{"material": "Au3Cd5", "space_group": "I4/mcm (140)", "method": "Plane-wave PAW DFT in our DFT code, on a perfect, fully ordered crystal, which may really be disordered, or stable only at another pressure or temperature. The main method, r²SCAN, relaxed it at 0 K within its space group, and searched its primitive cell for a lower electronic or magnetic state. Its Fermi surface is in r²SCAN, PBEsol, LAK (the meta-GGA of Lebeda, Aschebrock and Kümmel), HSE06 and r²SCAN with spin–orbit coupling, all from that structure and any moments, with no further search. Spin–orbit coupling is left out unless it's named. The interpolated bands were cut into sheets at a row of energies, for a thermal mean at 295 K, and Chambers's formula was summed over the electrons' semiclassical orbits on them, without magnetic breakdown. Except in any section on phonons, the scattering isn't calculated. Every state is assumed to have either the same mean free path λ or the same relaxation time, whose size then cancels from the weak-field Hall coefficient. In r²SCAN, PBEsol, LAK, HSE06 and r²SCAN with spin–orbit coupling the sheets are the program's coarser ones, since the run with the usual ones failed. The Hall tensors for assumed scattering in r²SCAN, PBEsol, LAK, HSE06 and r²SCAN with spin–orbit coupling, at 295 K, and any bands' parts of them, come instead from further runs, in which our own code summed the weak-field limit of Chambers's formula over the sheets' triangles, with no orbits. Those sheets were cut at the usual accuracy, though in r²SCAN, PBEsol, LAK, HSE06 and r²SCAN with spin–orbit coupling without the program's optional refinement.", "definitions": "The Hall tensor R is that of E = (R B) × J, and is negative for electrons. Its mean is a third of its trace. The Hall density is 1/|eR|, from that mean, and counts the carriers only for a single round pocket. ρλ is the resistivity times an equal path, and its mean is that of the mean conductivity. The Hall mobility is the size of the mean R over the mean resistivity, so in an anisotropic metal it mixes directions. It's left out where the anisotropy is extreme, or puts it above the mobility for every choice of axes. The ballistic conductance is per area of the named plane. x lies along a, y in the plane of a and b, and z at right angles to both.", "tests": "Our tests, as shares of a Hall tensor's largest component (or of 0.5e-10 m³/C, if that is more), for assumed scattering: in the main method, finer meshes and sheets moved about 4,000 metals' tensors at 0 K by a median 0.3%, about one in 100 by over 10%, and the worst by 56%. Our own sum over the triangles stands in for the orbits where the usual sheets failed, where ρλ differs over tenfold between directions, or where the tensors at 0 and 295 K lie very far apart. In PBEsol, VASP with BoltzTraP2 repeated 131 cells of up to 8 atoms within a median 2.5% for equal paths and 5% for equal times, though a tenth were over about 20% off, and the worst 73%. The finer settings moved the mean transverse magnetoresistance at 100 T nm by a median 0.3% of itself and up to 20%, where it's over 0.001%. HSE06's k-mesh is twice as coarse as the others', and neither it nor the phonons' meshes were tested.", "lab_check": "Our Hall coefficients missed their lab check, which was fixed beforehand for equal paths. In 15 nonmagnetic compounds at room temperature, two of them silicides and none an aluminide, the main method's differed from the measured ones by a median 59%, with one sign wrong, and 5 of 14 elements' signs were wrong too. For equal times the compounds' differed by 57%, with no sign wrong. With the phonons' own scattering they differed by 39%, with no sign wrong, in the 14 that gave a value. Most of the measurements are of films or were read off figures, and three doubtful ones were left out. Other studies of three of our worst misses, which we looked for only afterwards, differ from those used by up to tenfold and lie nearer to ours, so these figures may overstate our errors up to twofold.", "series": ["The Au–Cd system: Hall coefficients"], "with_the_phonons'_scattering": "Its phonons weren't calculated, so its stability is unchecked too.", "Hall_coefficient_at_295_K_for_assumed_scattering_1e-10_m3_C": {"r²SCAN": {"equal_mean_free_paths": {"field along a": -3.94, "field along c": -8.69, "mean": -5.53}, "equal_relaxation_times": {"field along a": -4.25, "field along c": -7.77, "mean": -5.42}}, "PBEsol": {"equal_mean_free_paths": {"field along a": -3.41, "field along c": -8.56, "mean": -5.13}, "equal_relaxation_times": {"field along a": -4.28, "field along c": -7.74, "mean": -5.43}}, "LAK": {"equal_mean_free_paths": {"field along a": -4.54, "field along c": -8.82, "mean": -5.97}, "equal_relaxation_times": {"field along a": -4.11, "field along c": -7.73, "mean": -5.32}}, "HSE06": {"equal_mean_free_paths": {"field along a": -2.82, "field along c": -9.57, "mean": -5.07}, "equal_relaxation_times": {"field along a": -4.23, "field along c": -8.4, "mean": -5.62}}, "r²SCAN with spin–orbit coupling": {"equal_mean_free_paths": {"field along a": -4.09, "field along c": -8.67, "mean": -5.61}, "equal_relaxation_times": {"field along a": -4.36, "field along c": -7.95, "mean": -5.56}}}, "its_mean_for_equal_paths": {"sign": "All 5 methods with a value have it negative, though they share that assumption.", "range_across_methods_1e-10_m3_C": 0.9, "as_percent_of_their_mean_size": 16.0}, "from_that_mean": {"r²SCAN": {"sign": "as of electrons", "Hall_density_1e22_per_cm3": 1.13, "Hall_density_per_atom": 0.223, "Hall_mobility_for_each_nm_of_path_cm2_V_s": 2.44}, "PBEsol": {"sign": "as of electrons", "Hall_density_1e22_per_cm3": 1.22, "Hall_density_per_atom": 0.241, "Hall_mobility_for_each_nm_of_path_cm2_V_s": 2.28}, "LAK": {"sign": "as of electrons", "Hall_density_1e22_per_cm3": 1.05, "Hall_density_per_atom": 0.207, "Hall_mobility_for_each_nm_of_path_cm2_V_s": 2.63}, "HSE06": {"sign": "as of electrons", "Hall_density_1e22_per_cm3": 1.23, "Hall_density_per_atom": 0.243, "Hall_mobility_for_each_nm_of_path_cm2_V_s": 2.13}, "r²SCAN with spin–orbit coupling": {"sign": "as of electrons", "Hall_density_1e22_per_cm3": 1.11, "Hall_density_per_atom": 0.22, "Hall_mobility_for_each_nm_of_path_cm2_V_s": 2.39}}, "by_band_in_r²SCAN_for_equal_paths": {"about": "The bands near the Fermi level, upwards in energy, but for those with next to no part. Two that a screw axis sticks together on a face of the zone count as one.", "bands": [{"percent_of_the_conductivity": 1.9, "part_of_the_mean_Hall_coefficient_1e-10_m3_C": 1.53}, {"percent_of_the_conductivity": 43.4, "part_of_the_mean_Hall_coefficient_1e-10_m3_C": 0.148}, {"percent_of_the_conductivity": 45.0, "part_of_the_mean_Hall_coefficient_1e-10_m3_C": -1.64}, {"percent_of_the_conductivity": 9.8, "part_of_the_mean_Hall_coefficient_1e-10_m3_C": -5.56}]}, "magnetoresistance": {"about": "The rise of the resistivity in a field, in % and to no finer than 0.001, for equal paths. It depends only on the field times the path. A mean is over fields and currents along x, y and z. These values have no lab check.", "transverse_mean": {"r²SCAN": {"100 T nm": 4.2, "1000 T nm": 70.0}, "PBEsol": {"100 T nm": 4.3, "1000 T nm": 70.0}, "LAK": {"100 T nm": 4.3, "1000 T nm": 69.0}, "HSE06": {"100 T nm": 3.8, "1000 T nm": 65.0}, "r²SCAN with spin–orbit coupling": {"100 T nm": 3.7, "1000 T nm": 66.0}}, "longitudinal_mean": {"r²SCAN": {"100 T nm": 2.9, "1000 T nm": 39.0}, "PBEsol": {"100 T nm": 2.9, "1000 T nm": 40.0}, "LAK": {"100 T nm": 2.9, "1000 T nm": 39.0}, "HSE06": {"100 T nm": 2.8, "1000 T nm": 41.0}, "r²SCAN with spin–orbit coupling": {"100 T nm": 2.5, "1000 T nm": 39.0}}, "in_r²SCAN_at_100_T_nm": {"field along x": {"current along x": 3.4, "current along y": 4.3, "current along z": 4.3}, "field along y": {"current along x": 4.3, "current along y": 3.4, "current along z": 4.3}, "field along z": {"current along x": 4.1, "current along y": 4.1, "current along z": 1.7}}}, "Fermi_surface": {"r²SCAN": {"rho_lambda_1e-16_ohm_m2": {"along a": 23.5, "along c": 21.0, "mean": 22.6}, "mean_speed_1e5_m_s": 12.7, "ballistic_conductance_1e15_S_m2": {"(001)": 0.356, "(100)": 0.334, "(110)": 0.308, "(101)": 0.341, "(111)": 0.341}}, "PBEsol": {"rho_lambda_1e-16_ohm_m2": {"along a": 23.5, "along c": 20.9, "mean": 22.5}, "mean_speed_1e5_m_s": 12.2, "ballistic_conductance_1e15_S_m2": {"(001)": 0.359, "(100)": 0.336, "(110)": 0.308, "(101)": 0.343, "(111)": 0.343}}, "LAK": {"rho_lambda_1e-16_ohm_m2": {"along a": 23.5, "along c": 21.1, "mean": 22.7}, "mean_speed_1e5_m_s": 12.5, "ballistic_conductance_1e15_S_m2": {"(001)": 0.354, "(100)": 0.333, "(110)": 0.308, "(101)": 0.34, "(111)": 0.341}}, "HSE06": {"rho_lambda_1e-16_ohm_m2": {"along a": 24.8, "along c": 22.1, "mean": 23.8}, "mean_speed_1e5_m_s": 14.3, "ballistic_conductance_1e15_S_m2": {"(001)": 0.339, "(100)": 0.319, "(110)": 0.292, "(101)": 0.325, "(111)": 0.323}}, "r²SCAN with spin–orbit coupling": {"rho_lambda_1e-16_ohm_m2": {"along a": 24.7, "along c": 21.5, "mean": 23.5}, "mean_speed_1e5_m_s": 12.1, "ballistic_conductance_1e15_S_m2": {"(001)": 0.347, "(100)": 0.319, "(110)": 0.296, "(101)": 0.331, "(111)": 0.329}}}, "at_0_K": {"Hall_coefficient_1e-10_m3_C": {"r²SCAN": {"equal_mean_free_paths": {"field along a": -3.92, "field along c": -8.91, "mean": -5.58}, "equal_relaxation_times": {"field along a": -4.3, "field along c": -7.89, "mean": -5.49}}}, "largest_change_of_a_component_with_finer_meshes_and_sheets_in_r²SCAN": {"equal_mean_free_paths": {"1e-10_m3_C": 0.011, "percent_of_the_largest_component": 0.1}, "equal_relaxation_times": {"1e-10_m3_C": 0.011, "percent_of_the_largest_component": 0.1}}}, "copper_calculated_likewise": {"Hall_coefficient_at_295_K_1e-10_m3_C": {"with_the_phonons'_scattering": {"r²SCAN": -0.399, "PBEsol": -0.389, "RPBE": -0.477}, "equal_mean_free_paths": {"r²SCAN": -0.357, "PBEsol": -0.358, "LAK": -0.35, "HSE06": -0.375}, "equal_relaxation_times": {"r²SCAN": -0.452, "PBEsol": -0.453, "LAK": -0.444, "HSE06": -0.472}}, "transverse_magnetoresistance_at_100_T_nm_percent": {"r²SCAN": 0.027, "PBEsol": 0.027, "LAK": 0.027, "HSE06": 0.028}}, "structure_in_r²SCAN": {"conventional_cell": {"lengths_A": [10.8004, 10.8004, 5.4268], "angles_deg": [90.0, 90.0, 90.0]}, "primitive_vectors_A": [[-5.4002, 5.4002, 2.7134], [5.4002, -5.4002, 2.7134], [5.4002, 5.4002, -2.7134]], "fractional_sites": [["Au", 0.25, 0.25, 0.0], ["Au", 0.75, 0.75, 0.0], ["Au", 0.6651, 0.1651, 0.8301], ["Au", 0.3349, 0.8349, 0.1699], ["Au", 0.1651, 0.3349, 0.5], ["Au", 0.8349, 0.6651, 0.5], ["Cd", 0.75, 0.25, 0.5], ["Cd", 0.25, 0.75, 0.5], ["Cd", 0.2248, 0.0796, 0.3044], ["Cd", 0.7752, 0.9204, 0.6956], ["Cd", 0.0796, 0.7752, 0.8549], ["Cd", 0.9204, 0.2248, 0.1451], ["Cd", 0.7248, 0.4204, 0.1451], ["Cd", 0.2752, 0.5796, 0.8549], ["Cd", 0.5796, 0.7248, 0.3044], ["Cd", 0.4204, 0.2752, 0.6956]]}, "run_times": ["relaxation of the crystal in our DFT code, with no result as it ran out of memory: 1,697 s on 32 vCPUs (Intel Xeon).", "r²SCAN relaxation of the crystal, with a search for lower electronic states, in our DFT code (16 atoms): 63 s on one H100.", "r²SCAN Fermi sheets at 295 K, with their orbits in a magnetic field, in our DFT code, in which at least one calculation stopped for want of memory: 622 s on 16 vCPUs (Intel Xeon).", "r²SCAN Fermi sheets at 295 K, with their orbits in a magnetic field, in our DFT code (16 atoms): 227 s on 16 vCPUs (Intel Xeon).", "r²SCAN Fermi sheets at 0 K, with their orbits in a magnetic field, in our DFT code, 2 runs (16 atoms): 135 to 453 s each on 16 vCPUs (Intel Xeon).", "PBEsol Fermi sheets at 295 K, with their orbits in a magnetic field, in our DFT code, in which at least one calculation stopped for want of memory: 372 s on 16 vCPUs (Intel Xeon).", "PBEsol Fermi sheets at 295 K, with their orbits in a magnetic field, in our DFT code (16 atoms): 204 s on 16 vCPUs (Intel Xeon).", "LAK Fermi sheets at 295 K, with their orbits in a magnetic field, in our DFT code, in which at least one calculation stopped for want of memory: 535 s on 16 vCPUs (Intel Xeon).", "LAK Fermi sheets at 295 K, with their orbits in a magnetic field, in our DFT code (16 atoms): 154 s on 16 vCPUs (AMD EPYC).", "HSE06 Fermi sheets at 295 K, with their orbits in a magnetic field, in our DFT code, in which at least one calculation stopped for want of memory: 1,666 s on 16 vCPUs (Intel Xeon).", "HSE06 Fermi sheets at 295 K, with their orbits in a magnetic field, in our DFT code (16 atoms): 246 s on 16 vCPUs (Intel Xeon).", "r²SCAN with spin–orbit coupling Fermi sheets at 295 K, with their orbits in a magnetic field, in our DFT code, in which at least one calculation stopped for want of memory: 1,769 s on 16 vCPUs (AMD EPYC).", "r²SCAN with spin–orbit coupling Fermi sheets at 295 K, with their orbits in a magnetic field, in our DFT code (16 atoms): 254 s on 16 vCPUs (AMD EPYC).", "r²SCAN Fermi sheets at 295 K, for the sum over their triangles, in our DFT code (16 atoms): 195 s on 16 vCPUs (Intel Xeon).", "PBEsol Fermi sheets at 295 K, for the sum over their triangles, in our DFT code (16 atoms): 90 s on 16 vCPUs (AMD EPYC).", "LAK Fermi sheets at 295 K, for the sum over their triangles, in our DFT code (16 atoms): 185 s on 16 vCPUs (Intel Xeon).", "HSE06 Fermi sheets at 295 K, for the sum over their triangles, in our DFT code (16 atoms): 334 s on 16 vCPUs (AMD EPYC).", "r²SCAN with spin–orbit coupling Fermi sheets at 295 K, for the sum over their triangles, in our DFT code, in which at least one calculation stopped for want of memory: 330 s on 16 vCPUs (AMD EPYC).", "r²SCAN with spin–orbit coupling Fermi sheets at 295 K, for the sum over their triangles, in our DFT code (16 atoms): 202 s on 32 vCPUs (AMD EPYC)."]}